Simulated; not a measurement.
{"step": "Co(CO)3(NO)* → Co(CO)3* + NO*", "covered_by": "O*, 3 in the cell, or 2.7 a nm²", "face": "CoSi₂(111)", "about": "Part of a network of reactions for the thermal atomic layer deposition of CoSi2 on itself. The slab was cut from the crystal at rev-vdW-DF2's lattice (a = 5.349 Å), and is 10.7 Å thick, with its lowest 50% of atoms held and Si outermost. In rev-vdW-DF2 it had the lowest surface energy of 18 endings of 9 low-index faces that aren't polar, each in its smallest cell, at chemical potentials midway between those of the film's equilibria with its two neighbouring solids. In rev-vdW-DF2's tests of this slab with Cl, CO and an adatom, a finer k-mesh than the energies' moved an energy of adsorption by up to 0.02 eV (1.6%), a wider cell (where the site was the same) by 0.01 eV (1.2%), and more held layers by 0.09 eV (7.5%), where the percentages are of those energies' mean size.", "method": "Plane-wave PAW DFT in our DFT code. rev-vdW-DF2 made the structures and vibrations, from starts that learned potentials proposed, and r²SCAN+rVV10, optB88-vdW and RPBE are single points on those structures. optB88-vdW is close kin to rev-vdW-DF2, so their agreement shows little. RPBE has no dispersion, so it binds large fragments too weakly, to the slab and to each other. A star marks what is adsorbed. Energies are electronic, with no zero-point energy unless they say so. PET-MAD ran with D3 dispersion. The slab is Co36Si72, with its lowest 54 atoms held, in a cell of 1.12 nm² by 30 Å, with a dipole correction. Its k-mesh is 2×2 shifted for structures and 3×3 shifted for energies, which are extrapolated from a Gaussian smearing of 0.2 eV. Each energy had a search for lower electronic states. rev-vdW-DF2's also tested for a magnet, and the other methods have spin only where it found one. In a bond or a structure the slab's atoms are marked (s) and the layer's (l), and z is from the slab's highest atom under the layer alone. Atoms count as bonded within 1.22 times the sum of their covalent radii plus 0.1 Å, and hollows of different stacking aren't told apart. Wavenumbers are with the slab held still, so by the reduced mass the stretch of a bond to one of its atoms is too low, by up to about half where that atom is much the lighter. The layer is held still too, so the stretch of a heavy atom's bond to one of its light atoms can be several times too low. The layer's copies are spectators, and whatever the equation names is added to them. Every structure has that same count, which stay whole on the slab but are arranged anew, and its energy is taken against the layer alone, as its own search arranged it, which needn't be the lowest way. What is added can squeeze the spectators into the rest of a small cell, which can cost more than on a wide face at this coverage. Only a metal atom that is added, bare or in a complex, may bond to spectators, and not if one of its ligands is their like. Any other bond to one counts as another species, and so as another step. Whether such a layer would form, or last at a process's temperature, isn't tested here. Each reactant and product is at its lowest found, in a cell of its own with the whole layer. But Co(CO)3(NO)* was sought by landing the free molecule, so a lower form may lie behind a barrier. A path may pass through such a form, and the values still count from the given one.", "the_layer_alone_in_rev-vdW-DF2": {"copies_by_their_bonds": {"O to 1 Co and 1 Si": 2, "O to 1 Co and 2 Si": 1}, "it_rebuilds_the_face": "It moves atoms of the slab by up to about 0.9 Å."}, "search": "The learned potential PET-MAD began 18 scans and 40 guesses with the bonds half made, tried tops in 32 further arrangements of the spectators, and refined the lowest. DFT tried 3 of its lowest paths, and a lower one may exist. Moves between sites, of the spectators too, are taken to be faster than the step.", "known_errors": ["Against 15 barriers of small molecules on Ru, Rh, Ir and NiAl, derived from measurements (three are those of functionals that match molecular beams, one of them RPBE), the mean absolute error was 0.41 eV (46% of the mean size) in rev-vdW-DF2, 0.50 (55%) in r²SCAN+rVV10, 0.35 (39%) in optB88-vdW and 0.16 (18%) in RPBE. On average rev-vdW-DF2 put the 7 from the gas 0.56 eV (77%) too low, the 5 splittings on the surface 0.29 eV (31%) too low and the 3 recombinations 0.28 eV (22%) too high. In rev-vdW-DF2, 29 differences between them of over 0.2 eV (0.87 on average) were 58% off, and 86% had the right sign. So rev-vdW-DF2 missed our pass mark (0.2 eV and 25%, with differences under 50% off and 85% right in sign). RPBE met it. Trends between faces are barely tested. No measured case had a halogen, a precursor or a large ligand, or was on Mo or a silicide.", "In all 26 whole reactions that were checked against tabulated enthalpies (of metal halides, carbonyls and RuO₄), all four methods put the way from the gaseous precursor to the film too far uphill, by a mean 1.6 to 1.9 eV a molecule (47% to 57% of the mean size). Their spread doesn't show this error, and how it's shared among the steps is unknown.", "That check is of clean faces. Among spectators only two values were checked, water's binding among O on Ru and CO's barrier to burning among O on Rh (with 0.44 of a layer, against the measured 0.5), and the mean absolute error was 0.18 eV (20% of the mean size) in rev-vdW-DF2, 0.33 (37%) in r²SCAN+rVV10, 0.18 (21%) in optB88-vdW and 0.27 (30%) in RPBE. These are too few for a pass.", "A lower arrangement may exist. A fragment that is no step's reactant has seldom had such a start.", "Of 161 random states and tops on covered faces, a search twice as long from another seed found one lower by over 0.1 eV for 29 (18%), by 1.12 eV at most, and only a higher one for 25. It found one for 1 of the 2 that had none.", "In 14 random cases with no spin in the narrower cells, VASP's r²SCAN+rVV10 gave the saddles' heights over their two ends within 0.008 eV of this program's on average (1.0% of their mean size), and 0.04 eV at worst."], "outcome": "The top is a saddle that was converged on DFT's forces, with a negative curvature along its mode. DFT relaxations from its two sides gave the structures before and after it. Those could stop at 0.05 eV/Å, so either may be a shelf and no true minimum. It's the highest point of a path of several stages, not all of which DFT followed. The reactants are still whole on both sides of this saddle, so it only changes how they're bound. A further search went on from there towards the products, and its top lies 1.29 eV lower in rev-vdW-DF2.", "top_above_the_reactants_eV": {"covered": {"r²SCAN+rVV10": 0.66, "optB88-vdW": 0.72, "RPBE": 1.06}}, "top_above_the_free_molecule_eV": {"covered": {"r²SCAN+rVV10": 0.05, "optB88-vdW": 0.06, "RPBE": 1.31, "signs": "agree"}}, "top_above_the_products_eV": {"covered": {"rev-vdW-DF2": 2.68, "r²SCAN+rVV10": 2.91, "optB88-vdW": 2.72, "RPBE": 2.32, "range": "0.59 eV, 22% of their mean size (0.23 eV without RPBE)"}}, "reaction_energy_eV": {"covered": {"rev-vdW-DF2": -1.99, "r²SCAN+rVV10": -2.25, "optB88-vdW": -2.0, "RPBE": -1.25, "range": "1.00 eV, 53% of their mean size (0.26 eV without RPBE)", "signs": "agree"}}, "rates": {"about": "By transition-state theory, at kT/h over the highest in free energy of the top and the two sides, with no tunnelling, diffusion or count of equivalent paths. Where two fragments meet, a constant is per site, and is to be multiplied by both coverages. The adsorbate's atoms vibrate harmonically on a rigid slab, with imaginary modes and those under 50 cm⁻¹ raised to that, which understates the entropy of what is loosely bound. They leave out the layer's own vibrations and the entropy of its arrangements.", "°C": [200, 300, 400], "forward": {"rev-vdW-DF2_zero_point_change_to_the_top_eV": -0.05, "rev-vdW-DF2_prefactor_over_the_top_at_300_°C_per_s": "9.4e+11", "log10_rate_constant_per_s": {"rev-vdW-DF2": [5.1, 6.4, 7.2], "r²SCAN+rVV10": [5.4, 6.6, 7.4], "optB88-vdW": [4.8, 6.1, 7.0], "RPBE": [1.2, 3.1, 4.4], "range": [4.2, 3.5, 3.0], "range_without_RPBE": [0.6, 0.5, 0.4]}}, "backward": {"rev-vdW-DF2_zero_point_change_to_the_top_eV": -0.03, "rev-vdW-DF2_prefactor_over_the_top_at_300_°C_per_s": "1.8e+14", "log10_rate_constant_per_s": {"rev-vdW-DF2": [-14.0, -9.0, -5.5], "r²SCAN+rVV10": [-16.5, -11.1, -7.3], "optB88-vdW": [-14.4, -9.4, -5.8], "RPBE": [-10.1, -5.8, -2.8], "range": [6.4, 5.3, 4.5], "range_without_RPBE": [2.5, 2.1, 1.8]}}, "from_the_gas": {"about": "Of an ideal gas that is trapped at every collision, and then either leaves or takes this step, on 15 sites a nm². It assumes a free way to where the path begins, which may be a ready hole in the layer, so the real chance may be orders of magnitude lower.", "collisions_per_site_and_s_at_10_Pa": [6100.0, 5600.0, 5100.0], "log10_chance_per_collision_if_the_way_in_is_free": {"rev-vdW-DF2": [-6.9, -6.5, -6.1], "r²SCAN+rVV10": [-5.6, -5.3, -5.2], "optB88-vdW": [-5.7, -5.4, -5.2], "RPBE": [-19.0, -16.4, -14.6], "range": [13.4, 11.1, 9.4], "range_without_RPBE": [1.3, 1.2, 0.9]}}}, "in_rev-vdW-DF2": {"apart": {"Co(CO)3(NO)*": "it lies clear of the slab", "Co(CO)3*": "Co to 1 Co and 3 Si", "NO*": "N to 1 Co and 2 Si; O to 1 Si"}, "along_the_path": {"before": {"eV_against_the_top_on_the_structures_mesh": -0.67, "parting_Co1–N8_Å": 1.66, "bonded": "it lies clear of the slab"}, "top": {"eV_against_the_top_on_the_structures_mesh": 0.0, "parting_Co1–N8_Å": 1.7, "bonded": "O to 1 Si"}, "after": {"eV_against_the_top_on_the_structures_mesh": -1.27, "parting_Co1–N8_Å": 1.83, "bonded": "Co to 1 Si; N to 1 Co and 1 Si; O to 1 Si"}}, "at_the_top": {"bonds_to_the_slab_Å": {"O9–Si(s)": [2.0]}, "own_bonds_Å": {"Co1–C2": 1.81, "C2–O3": 1.15, "Co1–C4": 1.78, "C4–O5": 1.15, "Co1–C6": 1.8, "C6–O7": 1.15, "Co1–N8": 1.7, "N8–O9": 1.24}, "bader_charge_e": -0.38, "bader_charges_e": {"Co1": 0.76, "C2": 0.94, "O3": -1.11, "C4": 0.99, "O5": -1.09, "C6": 0.96, "O7": -1.1, "N8": -0.09, "O9": -0.63}, "work_function_eV": {"the_layer_alone": 5.38, "with_it": 5.08}, "wavenumbers_cm-1": "180i 23 29 33 54 63 79 84 92 115 128 292 317 323 413 419 458 468 475 496 511 530 546 1358 2003 2012 2061", "to_the_nearest_spectators_Å": ["C6–O(l) 2.99", "O9–O(l) 3.22", "O7–O(l) 3.94"]}}, "notes": ["The clean face's top is no saddle.", "In RPBE the reactant lies above the free molecule at this structure, so barriers and rates from that state mean little there."], "doubts": ["Some of these results are doubtful; see the notes after them."], "notes_on_the_results": {"doubts": ["Co(CO)3(NO)*, with the layer, moves an atom of the slab by about 0.85 Å, so it doesn't simply lie on the face as that was cut.", "Co(CO)3*, with the layer, moves an atom of the slab by about 1.12 Å, so it doesn't simply lie on the face as that was cut.", "NO*, with the layer, moves an atom of the slab by about 1.07 Å, so it doesn't simply lie on the face as that was cut.", "The top, with the layer, moves an atom of the slab by about 0.85 Å, so it doesn't simply lie on the face as that was cut."]}, "run_times": ["a search for a fragment's layers with the learned potential PET-MAD (126 atoms): 4,763 s on 16 vCPUs (AMD EPYC).", "anneals by molecular dynamics, and relaxations with a learned potential, and not DFT (111 atoms): 139 s on one shared H100.", "relaxations with a learned potential, and not DFT (111 atoms): 1 s on one shared H100.", "rev-vdW-DF2 relaxation of a slab in our DFT code, 2 runs (111 atoms): 63 to 88 s each on 16 vCPUs (AMD EPYC).", "rev-vdW-DF2 single point on a slab in our DFT code, with a search for lower electronic states, 4 runs (111 to 120 atoms): 53 to 1,738 s each on 16 vCPUs (AMD EPYC, Intel Xeon).", "a search for a fragment's poses with the learned potential PET-MAD (117 atoms): 1,436 s on 16 vCPUs (AMD EPYC).", "a search for a step's saddles with the learned potential PET-MAD, 3 runs (117 to 120 atoms): 2,391 to 7,549 s each on 16 vCPUs (AMD EPYC, Intel Xeon).", "a search for a fragment's poses among spectators with the learned potential PET-MAD (120 atoms): 316 s on 16 vCPUs (AMD EPYC).", "rev-vdW-DF2 search for a saddle and its ends in our DFT code, with the learned potential PET-MAD choosing the steps, 2 runs (120 atoms): 1,578 to 9,412 s each on 16 vCPUs (Intel Xeon).", "r²SCAN+rVV10 single point on a slab in our DFT code, with a search for lower electronic states, 2 runs (111 to 120 atoms): 278 to 289 s each on 16 vCPUs (AMD EPYC, Intel Xeon).", "optB88-vdW single point on a slab in our DFT code, with a search for lower electronic states, 2 runs (111 to 120 atoms): 56 to 189 s each on 16 vCPUs (AMD EPYC, Intel Xeon).", "RPBE single point on a slab in our DFT code, with a search for lower electronic states, 2 runs (111 to 120 atoms): 74 to 102 s each on 16 vCPUs (AMD EPYC, Intel Xeon).", "rev-vdW-DF2 force constants of an adsorbate by finite differences in our DFT code, 2 runs (120 atoms): 411 to 654 s each on 16 vCPUs (AMD EPYC)."]}